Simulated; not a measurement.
{"material": "amorphous InPrO₃ on GaN", "family": "amorphous insulators on GaN and silicon carbide", "design": {"channel": "GaN", "host": "In", "guest": "Pr", "share": 0.5, "nitrogen": 0}, "what": "one cell of amorphous InPrO₃", "formula": "In21Pr21O63", "method": "Quenched from the melt with the learned potential PET-MAD, which also gave the vibrations, and relaxed with its cell in r²SCAN (our DFT code). The gap with vibrations is from one snapshot, so its difference from the gap at rest is noisy. A gap is at Γ. It passes over one filled level for every 20 anions, and up to as many empty ones that are spread over fewer than ten atoms. The optical permittivity is from r²SCAN in VASP.", "check_against_measurements": {"summary": "Barriers for holes were compared with 18 photoemission values from three groups, mostly of simple oxides on GaN. A change of insulator within one group's values was 0.63 eV off, against 1.03 eV for predicting no change, but among the metal oxides alone it was hardly better than predicting no change. Barriers for electrons failed the same check (1.6 eV off, no better than no change), and oxynitrides, the interface's own dipole and the other properties are unchecked.", "properties": {"barrier for holes": {"bar": "missed, with an error in a change of 0.63 eV, where 0.5 was allowed and predicting no change gives 1.03", "least_change_taken_as_resolved": "0.65 eV"}}, "failed": {"barrier for electrons": "an error in a change of 1.63 eV, against a bar of 0.50 and 1.60 for predicting no change"}}, "known_limit": "Against 12 measured cases on GaN and SiC, ten of this method's conduction edges were within about 0.8 eV, as often high as low. MgO's was about 3 eV too low, and that of an oxide of Al and Ti 1.5 eV too high. So a change in the barrier for electrons between insulators was no better than predicting none. Where our DFT code holds a lanthanide's 4f shell in the core, it uses pslibrary's PAW files with an added f projector. That projector was set by agreement with VASP, so a repeat in VASP isn't wholly independent.", "caveats": ["The learned potential treated Pr as La. DFT has Pr with its 4f shell in the core, so the edges leave out any 4f levels.", "By our own rule, a cell is partly crystallised if its cations' strongest Bragg peak is over half a perfect crystal's. Glassy ones have 0.15 to 0.4 of it, and some lie between.", "The hybrid's gaps of these glasses can miss those of real films by about 2 eV either way. Silica's is 9.9 eV against a measured 8.9 (Afanas'ev and Stesmans, 2000), and MgO's barriers on GaN are 2.3 eV for holes and 0.1 for electrons, against a measured 1.2 and 2.8 (Supardan and colleagues, 2019)."], "quench_ps": 13.8, "partly_crystallised": false, "density_g_cm3": 6.492, "optical_permittivity_zz": 4.195, "gap_ev": {"r2scan": 2.086, "hse06": 2.992, "dielectric_dependent_pbe0": 3.619, "dielectric_dependent_pbe0_with_vibrations": 3.465}, "cations": {"In": {"anions_around": 5.333, "median_bond_angstrom": 2.161}, "Pr": {"anions_around": 6.952, "median_bond_angstrom": 2.477}}, "largest_force_left_ev_angstrom": 0.032, "structure_from_learned_potential": {"lattice_angstrom": [[11.831, 0.0, 0.0], [0.0, 11.831, 0.0], [0.0, 0.0, 11.831]], "sites_fractional": [["O", 0.2027, 0.259, 0.7499], ["Pr", 0.8816, 0.5597, 0.6099], ["O", 0.8643, 0.6938, 0.4391], ["O", 0.7049, 0.2439, 0.4027], ["O", 0.5929, 0.463, 0.4816], ["O", 0.6207, 0.6436, 0.0703], ["In", 0.615, 0.5655, 0.628], ["In", 0.881, 0.2719, 0.3885], ["Pr", 0.9609, 0.5395, 0.3242], ["In", 0.4775, 0.7402, 0.4166], ["In", 0.0192, 0.7769, 0.4969], ["In", 0.6335, 0.5708, 0.9072], ["In", 0.5862, 0.2756, 0.9887], ["O", 0.2434, 0.2679, 0.18], ["O", 0.3339, 0.3165, 0.951], ["O", 0.2031, 0.4911, 0.0466], ["In", 0.1163, 0.1039, 0.8086], ["O", 0.27, 0.7762, 0.7434], ["O", 0.1158, 0.2398, 0.4052], ["Pr", 0.8964, 0.8005, 0.8607], ["O", 0.0096, 0.4576, 0.7302], ["O", 0.9135, 0.4135, 0.4876], ["Pr", 0.6082, 0.0632, 0.5088], ["In", 0.3757, 0.4917, 0.9599], ["O", 0.1713, 0.5364, 0.2852], ["O", 0.021, 0.947, 0.8375], ["O", 0.7383, 0.9027, 0.5777], ["O", 0.8525, 0.8495, 0.0465], ["O", 0.7707, 0.5289, 0.2484], ["Pr", 0.2334, 0.894, 0.2825], ["Pr", 0.1341, 0.3671, 0.9085], ["In", 0.618, 0.0965, 0.7779], ["O", 0.5359, 0.4205, 0.9028], ["Pr", 0.3325, 0.1323, 0.0197], ["O", 0.7177, 0.9411, 0.8241], ["O", 0.0609, 0.5992, 0.5067], ["O", 0.4724, 0.4807, 0.6779], ["O", 0.3977, 0.5858, 0.3865], ["In", 0.6272, 0.8365, 0.7029], ["O", 0.4877, 0.1658, 0.8721], ["Pr", 0.0936, 0.3052, 0.5909], ["O", 0.7388, 0.1594, 0.6561], ["Pr", 0.3944, 0.3032, 0.7464], ["Pr", 0.7635, 0.7169, 0.1673], ["O", 0.5812, 0.8944, 0.1057], ["Pr", 0.8434, 0.3218, 0.8265], ["O", 0.5164, 0.9756, 0.6768], ["In", 0.6657, 0.3149, 0.5657], ["O", 0.5132, 0.7182, 0.6051], ["O", 0.6977, 0.6723, 0.7523], ["In", 0.7325, 0.8135, 0.4275], ["O", 0.967, 0.9351, 0.4552], ["O", 0.4461, 0.3576, 0.3007], ["Pr", 0.9008, 0.0325, 0.6494], ["O", 0.5459, 0.9, 0.4197], ["O", 0.7343, 0.4336, 0.6769], ["O", 0.7822, 0.4868, 0.9347], ["O", 0.6592, 0.3588, 0.135], ["O", 0.2695, 0.0221, 0.4441], ["O", 0.2659, 0.0055, 0.8344], ["In", 0.4086, 0.4506, 0.5042], ["O", 0.9321, 0.1566, 0.5051], ["O", 0.4675, 0.6498, 0.8837], ["O", 0.8773, 0.0901, 0.1406], ["O", 0.9742, 0.1974, 0.7495], ["O", 0.5641, 0.1445, 0.1112], ["In", 0.5059, 0.9668, 0.2468], ["Pr", 0.94, 0.9291, 0.2338], ["In", 0.1829, 0.8574, 0.8875], ["Pr", 0.1301, 0.6231, 0.7182], ["O", 0.0686, 0.7718, 0.2596], ["O", 0.4117, 0.5485, 0.126], ["In", 0.29, 0.4362, 0.1983], ["Pr", 0.114, 0.6608, 0.094], ["O", 0.2715, 0.5147, 0.8165], ["In", 0.5902, 0.2445, 0.257], ["O", 0.3033, 0.3189, 0.5335], ["In", 0.2236, 0.6245, 0.4293], ["O", 0.096, 0.044, 0.2638], ["O", 0.1208, 0.0445, 0.6276], ["O", 0.2825, 0.5697, 0.5878], ["In", 0.3853, 0.635, 0.725], ["Pr", 0.7282, 0.0203, 0.0391], ["O", 0.5107, 0.1159, 0.3466], ["In", 0.0875, 0.0685, 0.4472], ["O", 0.9285, 0.3489, 0.2412], ["O", 0.5255, 0.2196, 0.6141], ["O", 0.9651, 0.7429, 0.6716], ["O", 0.7192, 0.1858, 0.9082], ["O", 0.2062, 0.7957, 0.4783], ["O", 0.1379, 0.1687, 0.9766], ["Pr", 0.3119, 0.1992, 0.3557], ["O", 0.953, 0.3384, 0.9994], ["O", 0.3476, 0.0327, 0.1928], ["O", 0.0715, 0.7124, 0.8983], ["Pr", 0.296, 0.9438, 0.6281], ["Pr", 0.0413, 0.2082, 0.1479], ["In", 0.8346, 0.437, 0.1003], ["O", 0.6319, 0.6885, 0.3489], ["O", 0.2507, 0.8152, 0.0463], ["O", 0.407, 0.7995, 0.2608], ["Pr", 0.4467, 0.7549, 0.0656], ["O", 0.9366, 0.5931, 0.1228], ["O", 0.7556, 0.8986, 0.2794], ["Pr", 0.575, 0.5164, 0.2601]]}, "structure_after_r2scan": {"lattice_angstrom": [[12.017, 0.24, -0.158], [0.24, 11.846, 0.023], [-0.158, 0.023, 11.467]], "sites_fractional": [["O", 0.2056, 0.2554, 0.7525], ["Pr", 0.8845, 0.5613, 0.6172], ["O", 0.8682, 0.6938, 0.4281], ["O", 0.7029, 0.2338, 0.4085], ["O", 0.5943, 0.4546, 0.472], ["O", 0.6143, 0.6376, 0.0748], ["In", 0.6174, 0.5643, 0.6161], ["In", 0.8683, 0.2781, 0.3876], ["Pr", 0.9669, 0.536, 0.3281], ["In", 0.4821, 0.745, 0.4155], ["In", 0.0201, 0.7766, 0.4862], ["In", 0.6282, 0.5644, 0.9065], ["In", 0.5744, 0.2716, 0.9948], ["O", 0.2372, 0.2692, 0.1777], ["O", 0.3385, 0.3225, 0.9618], ["O", 0.2004, 0.4992, 0.0396], ["In", 0.116, 0.1053, 0.8074], ["O", 0.2689, 0.7736, 0.7473], ["O", 0.1192, 0.2365, 0.4], ["Pr", 0.8998, 0.8076, 0.8574], ["O", 0.0215, 0.4637, 0.7324], ["O", 0.9207, 0.4151, 0.4877], ["Pr", 0.6073, 0.061, 0.5152], ["In", 0.3754, 0.4959, 0.9593], ["O", 0.1696, 0.5357, 0.2817], ["O", 0.016, 0.9532, 0.8311], ["O", 0.7422, 0.9044, 0.5828], ["O", 0.8589, 0.8441, 0.0524], ["O", 0.7716, 0.5237, 0.2454], ["Pr", 0.2377, 0.8953, 0.2798], ["Pr", 0.132, 0.3687, 0.9067], ["In", 0.6126, 0.0991, 0.7805], ["O", 0.532, 0.4186, 0.8996], ["Pr", 0.3276, 0.1339, 0.0145], ["O", 0.7155, 0.9384, 0.8345], ["O", 0.0664, 0.5999, 0.5066], ["O", 0.4803, 0.4814, 0.6689], ["O", 0.3999, 0.5949, 0.382], ["In", 0.6302, 0.8352, 0.7058], ["O", 0.4806, 0.1644, 0.8764], ["Pr", 0.0868, 0.3046, 0.5892], ["O", 0.7418, 0.1548, 0.6615], ["Pr", 0.3896, 0.314, 0.7456], ["Pr", 0.76, 0.7136, 0.1689], ["O", 0.5772, 0.8899, 0.0971], ["Pr", 0.8353, 0.3098, 0.8304], ["O", 0.515, 0.9737, 0.6781], ["In", 0.6621, 0.3109, 0.5734], ["O", 0.5132, 0.7213, 0.6041], ["O", 0.7048, 0.6684, 0.7425], ["In", 0.7325, 0.8146, 0.4273], ["O", 0.9642, 0.9397, 0.4561], ["O", 0.4349, 0.3632, 0.3058], ["Pr", 0.9047, 0.0336, 0.643], ["O", 0.5585, 0.9006, 0.415], ["O", 0.7417, 0.4322, 0.6735], ["O", 0.7777, 0.4817, 0.9315], ["O", 0.6388, 0.357, 0.1441], ["O", 0.2726, 0.0214, 0.4437], ["O", 0.264, 0.0004, 0.8445], ["In", 0.4089, 0.4488, 0.4914], ["O", 0.94, 0.1646, 0.5027], ["O", 0.4708, 0.6535, 0.8786], ["O", 0.8789, 0.0894, 0.14], ["O", 0.9762, 0.2053, 0.7447], ["O", 0.5671, 0.1331, 0.1222], ["In", 0.507, 0.9743, 0.2405], ["Pr", 0.939, 0.9264, 0.2336], ["In", 0.1806, 0.8559, 0.8907], ["Pr", 0.1359, 0.6243, 0.7123], ["O", 0.0759, 0.7689, 0.2771], ["O", 0.4064, 0.5547, 0.1271], ["In", 0.289, 0.4341, 0.1933], ["Pr", 0.1113, 0.6624, 0.0993], ["O", 0.2799, 0.5072, 0.8064], ["In", 0.5801, 0.2444, 0.2662], ["O", 0.308, 0.3203, 0.5353], ["In", 0.2253, 0.633, 0.4213], ["O", 0.0952, 0.0364, 0.2591], ["O", 0.1231, 0.0425, 0.6282], ["O", 0.2854, 0.5721, 0.5813], ["In", 0.3885, 0.6344, 0.7165], ["Pr", 0.7249, 0.0139, 0.0445], ["O", 0.5028, 0.1197, 0.3558], ["In", 0.0896, 0.0677, 0.4445], ["O", 0.9306, 0.3473, 0.2412], ["O", 0.5305, 0.2175, 0.6308], ["O", 0.9648, 0.7405, 0.6678], ["O", 0.7119, 0.185, 0.9151], ["O", 0.2086, 0.8014, 0.4816], ["O", 0.1359, 0.1713, 0.9769], ["Pr", 0.3088, 0.1994, 0.3578], ["O", 0.955, 0.3384, 0.9965], ["O", 0.3456, 0.0369, 0.191], ["O", 0.0739, 0.7163, 0.8993], ["Pr", 0.2973, 0.9397, 0.6316], ["Pr", 0.041, 0.204, 0.1517], ["In", 0.8425, 0.4425, 0.0989], ["O", 0.636, 0.6832, 0.357], ["O", 0.2436, 0.8131, 0.0593], ["O", 0.4129, 0.807, 0.2583], ["Pr", 0.4442, 0.7563, 0.0633], ["O", 0.9348, 0.5993, 0.1254], ["O", 0.7558, 0.8962, 0.272], ["Pr", 0.5732, 0.5181, 0.2559]]}, "run_times": ["r²SCAN and HSE06 on the channel's crystal in our DFT code (4 atoms): 11 s on 16 vCPUs (Intel Xeon).", "melt, quench and vibrations of the glass with PET-MAD, 6 runs (105 atoms): 906 to 2,257 s each on 4 vCPUs (AMD EPYC, Intel Xeon).", "r²SCAN relaxation of the glass in our DFT code, 6 runs (105 atoms): 140 to 1,167 s each on 16 vCPUs (AMD EPYC, Intel Xeon).", "levels of the glass in our DFT code, once with HSE06 and twice with dielectric-dependent PBE0, 6 runs (105 atoms): 323 to 586 s each on 16 vCPUs (AMD EPYC, Intel Xeon).", "melt and quench of the insulator on the channel with PET-MAD, 10 runs (287 atoms): 722 to 1,549 s each on 16 vCPUs (AMD EPYC, Intel Xeon).", "r²SCAN relaxation of the stack in our DFT code, 10 runs (377 atoms): 422 to 838 s each on 16 vCPUs (AMD EPYC, Intel Xeon)."]}